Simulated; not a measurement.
{"formula": "VMoO5", "space_group": "Cm", "property": "electronic permittivity and Born charges", "method": {"name": "HSE06 perturbation theory, with the ions held, on the structure from r²SCAN+U+rVV10 (U = 1 eV on V and 2.7 eV on Mo), in its magnetic order", "program": "dft", "known_error": "In our tests of HSE06 on 15 magnetic insulators, beside four in which it gave no value or didn't finish, the electronic permittivity was typically 6% from the measured one, and no crystal's mean error was much over 10%, except in two compounds of Eu, whose values were 20 and 51% too high, but no tested crystal had a moment on a 4d or 5d metal."}, "notes": ["The indices and the reflectance, at normal incidence, hold well below the gap and above the vibrations, and the polarisability is by Clausius and Mossotti's relation. A single permittivity is a mean over directions, and the single index and the reflectance follow from the mean electronic permittivity. The principal indices are listed lowest first, and the birefringence is their spread.", "Tensors have x along a and y in the plane of a and b, and a Born tensor is that of the atom at its site's listed position, with a row for each direction of the field. An element's sites are numbered in the structure's order.", "The structure's stability wasn't tested in HSE06.", "The remaining notes are on the crystal's structure and ground state.", "r²SCAN+U+rVV10 can choose the wrong magnetic order, or give one to a crystal that really has none.", "A U can give moments to a compound with one d electron that really has none, as it does the metal SrVO₃, and VO₂, whose ions really pair."], "caution": "Some of these results are doubtful; see the notes after them.", "values": {"electronic_permittivity": 8.04, "refractive_index": 2.84, "principal_refractive_indices": [2.038, 2.224, 3.875], "birefringence": 1.837, "reflectance_below_the_gap": 0.229, "electronic_polarisability_Å3_per_formula_unit": 15.1, "electronic_permittivity_tensor": [[14.5, 0, -2.2], [0, 4.95, 0], [-2.2, 0, 4.62]], "born_charges_e": [{"site": "V", "mean": 2.8, "tensor": [[-0.07, 0, -0.17], [0, 4.29, 0], [0.75, 0, 4.18]]}, {"site": "Mo", "mean": 4.82, "tensor": [[3.1, 0, 2.51], [0, 6.33, 0], [0.51, 0, 5.04]]}, {"site": "O1", "mean": -1.72, "tensor": [[-0.83, 0, 2.79], [0, -0.68, 0], [0.17, 0, -3.64]]}, {"site": "O2", "mean": 2.52, "tensor": [[8.33, 0, -2.25], [0, -0.54, 0], [-2.14, 0, -0.22]]}, {"site": "O3", "mean": -1.86, "tensor": [[-0.83, 0, 0.84], [0, -0.75, 0], [0.02, 0, -3.99]]}, {"site": "O4", "mean": -3.2, "tensor": [[-5.28, 0, -1.94], [0, -3.63, 0], [0.29, 0, -0.67]]}, {"site": "O5", "mean": -3.37, "tensor": [[-4.4, 0, -1.78], [0, -5.02, 0], [0.4, 0, -0.69]]}]}, "structure": {"cell": {"a": 11.805, "b": 3.73, "c": 4.093, "beta": 89.12}, "sites": [["V", "2a", 0, 0, 0], ["Mo", "2a", 0.2999, 0, 0.7916], ["O", "2a", -0.0022, 0, 0.3886], ["O", "2a", 0.1445, 0, 0.897], ["O", "2a", 0.2958, 0, 0.3782], ["O", "2a", 0.4657, 0, 0.9024], ["O", "2a", 0.8312, 0, 0.8999]], "relaxed_in": "r²SCAN+U+rVV10 (U = 1 eV on V and 2.7 eV on Mo)", "starting_structure": "a calculated one from the Materials Project"}, "ground_state": {"method": "r²SCAN+U+rVV10", "program": "dft", "energy_above_hull_meV_per_atom": 42, "magnetic_order": "ferromagnetic", "kind_of_order_is_decided_in_this_method": false}, "notes_on_the_results": {"notes": ["For one entry of the Born tensor of the site O2, r²SCAN+U+rVV10 gives 2.13 e and HSE06 gives 8.33 e. So large a difference is rare in our runs, and either calculation's Born charges may be far off, as may any figure that rests on them.", "Where the gap without exact exchange is narrow or closed, as it is here, HSE06's electronic permittivity can be far off.", "In HSE06, a Born charge on O is over +5 e in one direction, as in very few of our runs. So the electrons may be near an instability, and these values far off.", "The remaining notes are on the crystal's structure and ground state.", "The crystal's strongest bonds, judged by their lengths, formed layers before its relaxation, and now form a three-dimensional network.", "The crystal lies 42 meV per atom above another structure of this formula, one from our own calculations in space group P4/n.", "Another structure of this formula, one from the Materials Project in space group P4/n, lies 21 meV per atom below the crystal.", "The magnetic order is undecided, since the lowest states are too close to rank with confidence.", "The gap depends on the order: in r²SCAN+U+rVV10 and on the same k-points, another state, with opposed spins and no net moment, has a gap that is 0.09 eV wider.", "The gap in r²SCAN+U+rVV10 may be too narrow, but a U on Mo or W can also open a gap in a crystal that is really a metal."]}, "run_times": {"this_property": ["HSE06 single point (7 atoms, 100 k-points, spin-polarised): 4.6 min on 16 vCPUs (Intel Xeon).", "HSE06 DFPT permittivity and Born charges with their ground state (7 atoms, 100 k-points, further k-points of its own for the field's response, spin-polarised): 6.2 min on 16 vCPUs (Intel Xeon).", "Together these used 2.9 vCPU-hours."]}}